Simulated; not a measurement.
{"formula": "La2YCoIn", "space_group": "P4/mmm", "property": "relaxed structure and formation energy", "method": {"name": "r²SCAN", "program": "dft", "known_error": "On alloys and other crystals with few anions or none in our tests, it missed measured formation enthalpies by 0.05 eV per atom and volumes by 1.5% on average. Its competing phases and elements may have used any of our builds. Put on one zero, their energies agreed within 0.13 meV per atom in nine of ten, but about one magnetic run in fifty ended in another state."}, "notes": ["A learned potential took the relaxation's first steps, and DFT finished it. No distortion of lower symmetry was looked for, except any that an order of spins or orbitals brings, so the crystal may be unstable against one.", "The hull is built from a list of measured and predicted phases of these elements, in the same method. Most of those were relaxed by a learned potential and then loosely by DFT, which in a few left the potential's cell as it was.", "In our tests the cohesive energies of 22 transition metals missed by 0.4 eV per atom on average, and a compound carries its elements' errors in proportion.", "The states at the Fermi level are averaged over about 0.1 eV.", "Our list of phases has no other structure of this formula, so none was compared.", "r²SCAN puts the magnetic metals Cr, Fe and Co too low in energy beside many of their compounds, so one that has been made can seem unstable, most of all where that element is among its competing phases. In our tests, the formation energies of CoSb, Co₂P, Zr₂Co, HfCo₂, FeGe, FeSi and Cr₃Si lay about 0.1 to 0.2 eV per atom above measured ones, but those of Pt's alloys with Cr or Fe (CrPt₃, FePt, FePt₃ and Fe₃Pt) lay about as far below."], "values": {"formation_energy_eV_per_atom": -0.277, "energy_above_hull_meV_per_atom": 81, "cohesive_energy_eV_per_atom": 4.1, "band_gap_eV": 0.0, "states_at_fermi_level_per_eV_per_atom": 0.87, "unenhanced_sommerfeld_coefficient_mJ_per_K2_per_mol_of_atoms": 2.06, "density_g_per_cm3": 6.24, "volume_Å3_per_atom": 28.75, "magnetic_order": "none", "dimensions_of_bonding": 3, "is_polar": false, "nearest_neighbours_Å": {"La–Co": 2.55, "Y–Co": 2.76, "Y–In": 3.61}, "neighbours": {"La": "2 Co at 2.55 Å (180° apart), 4 La at 3.61 Å, 4 Y at 3.76 Å and 4 In at 3.76 Å", "Y": "2 Co at 2.76 Å (180° apart), 4 In at 3.61 Å and 8 La at 3.76 Å", "Co": "4 La at 2.55 Å and 2 Y at 2.76 Å", "In": "4 Y at 3.61 Å and 8 La at 3.76 Å [cuboctahedron]"}, "lowest_mixture_of_other_formulas": [{"formula": "La8CoIn3", "space_group": "P6_3mc", "share_of_atoms": 0.6, "formation_energy_eV_per_atom": -0.41, "structure_is_by_analogy": true}, {"formula": "Y8CoIn3", "space_group": "P6_3mc", "share_of_atoms": 0.2, "formation_energy_eV_per_atom": -0.428, "structure_is_from": "the Materials Project"}, {"formula": "Y3Co8", "space_group": "Im-3m", "share_of_atoms": 0.147, "formation_energy_eV_per_atom": -0.14, "structure_is_by_analogy": true}, {"formula": "YCo", "space_group": "R-3m", "share_of_atoms": 0.053, "formation_energy_eV_per_atom": -0.116, "structure_is_from": "the Materials Project"}], "energy_above_that_mixture_meV_per_atom": 81}, "structure": {"cell": {"a": 5.104, "c": 5.518}, "sites": [["La", "2e", 0, 0.5, 0.5], ["Y", "1a", 0, 0, 0], ["Co", "1b", 0, 0, 0.5], ["In", "1c", 0.5, 0.5, 0]], "relaxed_in": "r²SCAN", "before_relaxation": {"source": "a calculated one from the Alexandria database", "space_group": "P4/mmm", "cell": {"a": 5.176, "c": 5.453}, "sites": [["La", "2e", 0, 0.5, 0.5], ["Y", "1a", 0, 0, 0], ["Co", "1b", 0, 0, 0.5], ["In", "1c", 0.5, 0.5, 0]]}}, "notes_on_the_results": {"notes": ["The formation energy is relative to double hcp La, hcp Y (ferromagnetic in r²SCAN, unlike the real metal; the moments lower that metal by about 40 meV per Y atom), ferromagnetic fcc Co (lower in r²SCAN than its usual form) and tetragonal In.", "No lower state came from starting with parallel or opposed spins."]}, "run_times": {"relaxation_and_ground_state": ["The learned potential PET-OMat, first guess at the structure, which DFT may not use (5 atoms): 7 s on 4 vCPUs (AMD EPYC).", "r²SCAN single point, 11 runs: from 6 s (5 atoms, 250 k-points, light settings) to 19 s (10 atoms, 128 k-points, spin-polarised, light settings) on 4 vCPUs (AMD EPYC), summing to 1.9 min.", "r²SCAN relaxation (5 atoms, 250 k-points, 5 steps): 11 s on 4 vCPUs (AMD EPYC).", "r²SCAN single point with band energies (5 atoms, 320 k-points, bands at 157 k-points): 10 s on 4 vCPUs (AMD EPYC).", "Together these used 9.7 vCPU-minutes."]}}